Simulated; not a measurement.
{"formula": "As2Se3", "space_group": "P2_1/c", "property": "a dopant's or impurity's charge states, levels and formation energy", "of": {"defect": "interstitial Zn"}, "series": ["Guests between the atoms in As2Se3 (P2_1/c)", "Zn between the atoms in different crystals"], "results": {"r²SCAN+rVV10": {"method": {"name": "r²SCAN+rVV10 supercell at one k-point, searched from several starting structures in PBEsol, with more supplied afterwards, corrected for its size, and set against HSE06's band edges, with the energies of the states that are stable or nearly so from a larger supercell of 120 atoms at four k-points", "program": "VASP 6.6.1 for the supercells and the alignment of the band edges, and our DFT code for the host's permittivities, gap in HSE06 and competing phases, with our own scripts for the search, the relaxations and the size correction", "known_error": "As it's run here, against 10 measured levels of interstitials (all in Si or Ge), this method was 0.08 eV off on average, or 7% of the gap (18% at worst), where guessing mid-gap is 27% off. Any that it didn't find in the gap (2) count as at its edge. That passed our mark. The tests of the method as it's run here weren't blind: the calculation, and our rules for which values count, were refined after results on those cases had been seen, though nothing was fitted to them. Formation energies were checked only for 8 interstitial 3d metals in Si, and were 0.43 eV (16%) from measured ones on average, and mostly too low.", "formation_energies": "They are VASP's, all lowered by 0.03 eV, which is our DFT code's difference from it on single points at a charge of +2, each with its own elements. That is because VASP's PAW files here are lighter."}, "values": {"host_band_gap_in_HSE06_eV": 2.0, "stable_charges": [2, -1, -2], "further_charges_may_be_stable": true, "transition_levels": [{"charges": "+2/-1", "above_valence_band_eV": 1.17, "below_conduction_band_eV": 0.82}, {"charges": "-1/-2", "above_valence_band_eV": 1.23, "below_conduction_band_eV": 0.77}], "formation_energy_with_fermi_level_at_valence_band_top_eV": {"+2": -0.23, "+1": 1.0, "0": 2.14, "-1": 3.29, "-2": 4.51}, "formation_energy_with_fermi_level_in_mid_gap_eV": 1.77, "growth_for_these_energies": {"favours_the_defect": "most", "chemical_potentials_from_elements_at_0_K_eV": {"Zn": -1.43}, "in_equilibrium_with": ["elemental As", "solid ZnSe from the Materials Project"]}, "unpaired_electrons": {"+2": 0, "-1": 1, "-2": 0}, "capture_of_a_carrier": {"check_of_the_relaxation_energy": {"method": "r²SCAN+rVV10 in VASP, on its own structures, corrected for each cell's size", "in_the_first_supercell_at_one_k_point_eV": 0.57, "in_120_atoms_with_four_k_points_eV": 0.53}, "charge_before": -1, "captures": "hole", "zero_phonon_line_eV": 1.15, "relaxation_energy_eV": 0.57, "mean_phonon_energy_meV": null, "huang_rhys_factor": null, "classical_barrier_to_nonradiative_capture_eV": null, "emission_peak_if_radiative_eV": 0.58, "emission_width_at_300_K_eV": null}}, "bader_charges": {"method": "Bader's partition of r²SCAN+rVV10's density in our DFT code, on VASP's structures and spins, in units of e. They are usually much smaller than formal charges.", "by_the_cell's_charge": {"+2": {"guest": 0.87, "nearest_neighbours": [{"element": "Se", "count": 6, "mean_charge": -0.4, "in_the_perfect_crystal": -0.34}]}, "−1": {"guest": 0.74, "nearest_neighbours": [{"element": "Se", "count": 3, "mean_charge": -0.52, "in_the_perfect_crystal": -0.36}]}, "−2": {"guest": 0.74, "nearest_neighbours": [{"element": "Se", "count": 3, "mean_charge": -0.54, "in_the_perfect_crystal": -0.36}]}}}, "second_code": {"method": "Our DFT code repeated the stable states in r²SCAN+rVV10 as single points on VASP's structures and spins, with its own PAW files and its own energies of the elements. It then searched each for a lower electronic state, with the spin free and the atoms held. The structures, the band edges, any change in a larger supercell and any hydrogen-like estimate are taken from the first calculation, so those aren't checked.", "levels_above_valence_band": {"(+2/−1)": {"VASP_eV": 1.17, "dft_eV": 1.18, "difference_as_percent_of_the_gap": 0.5}, "(−1/−2)": {"VASP_eV": 1.23, "dft_eV": 1.24, "difference_as_percent_of_the_gap": 0.6}}, "formation_energy_from_the_elements_in_mid_gap": {"VASP_eV": 0.37, "dft_eV": 0.34, "difference_as_percent": -8.7}, "search_by_charge": {"+2": "It found no state more than 0.05 eV lower.", "−1": "It found no state more than 0.05 eV lower.", "−2": "It found no state more than 0.05 eV lower."}}, "g0w0": {"method": "Our DFT code ran G₀W₀ from r²SCAN, without spin–orbit coupling, on the host's own cell, with a k-mesh of 4×2×2, and on the defect's closed shells, with the supercell's 60 sites and one k-point. A closed shell's quasiparticle gives the level with the atoms held, and our own code corrects that for the cell's size, taking its charge as a point. VASP's energy of the relaxation that follows is added where an electron leaves, and subtracted where one arrives. A level that takes several electrons at once is the mean of its steps. These levels weren't converged in the cell's size or checked against measurements, and a d or f level can depend strongly on the functional from which G₀W₀ starts.", "host's_gap_eV": 2.13, "levels": {"(−1/−2)": {"r²SCAN+rVV10's_level_as_percent_of_HSE06's_gap": 61, "G₀W₀'s_level_above_its_valence_band_eV": 1.34, "as_percent_of_its_gap": 63, "steps": [{"from_charge": -2, "to_charge": -1, "G₀W₀'s_level_with_the_atoms_held_eV": 1.08, "r²SCAN+rVV10's_relaxation_energy_eV": 0.21, "change_in_a_larger_supercell_eV": 0.06}]}}}}, "HSE06": {"method": {"name": "HSE06 supercell at one k-point, with the atoms relaxed from where r²SCAN+rVV10 left them after a search in PBEsol, and from the structures that were supplied afterwards, and corrected for its size, with r²SCAN+rVV10's changes of energy in a larger supercell of 120 atoms at four k-points", "program": "Our DFT code, after the semilocal runs in VASP 6.6.1, with our own scripts for the search, the relaxations and the size correction", "known_error": "As it's run here, against 9 measured levels of interstitials (all in Si or Ge), this method was 0.13 eV off on average, or 12% of the gap (28% at worst), where guessing mid-gap is 26% off. Any that it didn't find in the gap (2) count as at its edge. That missed our pass mark, since it lacked over a fifth of the levels. It gave no value for 1 more. The tests of the method as it's run here weren't blind: the calculation, and our rules for which values count, were refined after results on those cases had been seen, though nothing was fitted to them."}, "values": {"host_band_gap_eV": 2.04, "stable_charges": [2, -1, -2], "further_charges_may_be_stable": true, "transition_levels": [{"charges": "+2/-1", "above_valence_band_eV": 1.24, "below_conduction_band_eV": 0.79}, {"charges": "-1/-2", "above_valence_band_eV": 1.31, "below_conduction_band_eV": 0.73}]}}, "DD-RSH-CAM": {"method": {"name": "DD-RSH-CAM supercell at one k-point, with the atoms relaxed from where r²SCAN+rVV10 left them after a search in PBEsol, and from the structures that were supplied afterwards, and corrected for its size, with r²SCAN+rVV10's changes of energy in a larger supercell of 120 atoms at four k-points", "program": "Our DFT code, after the semilocal runs in VASP 6.6.1, with our own scripts for the search, the relaxations and the size correction", "known_error": "As it's run here, against 9 measured levels of interstitials (all in Si or Ge), this method was 0.23 eV off on average, or 20% of the gap (54% at worst), and mostly too high, where guessing mid-gap is 26% off. Any that it didn't find in the gap (2) count as at its edge. That missed our pass mark, since it lacked over a fifth of the levels. It gave no value for 1 more. The tests of the method as it's run here weren't blind: the calculation, and our rules for which values count, were refined after results on those cases had been seen, though nothing was fitted to them."}, "values": {"host_band_gap_eV": 2.16, "stable_charges": [2, -1, -2], "further_charges_may_be_stable": true, "transition_levels": [{"charges": "+2/-1", "above_valence_band_eV": 1.35, "below_conduction_band_eV": 0.8}, {"charges": "-1/-2", "above_valence_band_eV": 1.37, "below_conduction_band_eV": 0.79}]}}}, "agreement": "The functionals r²SCAN+rVV10, HSE06 and DD-RSH-CAM agree that this defect can turn positive (a donor level) or negative (an acceptor level), and that it is stable at a charge of +2, −1 and −2. A level counts here however deep it is, and needn't dope the crystal. Further charges may be stable in each. Of the levels that can be compared, (+2/−1) differs most: r²SCAN+rVV10, HSE06 and DD-RSH-CAM put it 58%, 61% and 62% of the way up their gaps, and differ by 4% of the gap. These results aren't independent: they share the structures that were supplied, the hybrids otherwise start from r²SCAN+rVV10's structures and spins, or from each other's, and try no other charge, and r²SCAN+rVV10 takes HSE06's band edges.", "formation_energy_from_the_elements_in_mid_gap": {"about": "The guest comes from its element at 0 K, and any atom that it replaces returns to its own, so no compound limits their chemical potentials. The Fermi level is in the middle of HSE06's gap, and each method has its own lowest charge there. The elements have r²SCAN's structures and magnetic orders in each method, but for weak moments and moves worth under 0.05 eV, and any change that r²SCAN found in a larger supercell is added in each. Unless it's noted otherwise, the r²SCAN and rev-vdW-DF2 values are VASP's, shifted by our DFT code's difference from it on single points in r²SCAN. The HSE06 value comes from the same code and supercells as its levels, with no dispersion forces. The rev-vdW-DF2 value comes from single points in VASP on r²SCAN's structures and spins, at each charge within 0.5 eV of the lowest in r²SCAN. HSE06's and rev-vdW-DF2's formation energies haven't been checked against measurements.", "r²SCAN+rVV10": {"program": "VASP, shifted towards our DFT code", "charge": 2, "energy_eV": 0.34}, "HSE06": {"program": "our DFT code", "charge": 2, "energy_eV": 0.33, "by_charge_with_fermi_level_at_valence_band_top_eV": {"+2": -1.71, "−1": 2.02, "−2": 3.33}}, "rev-vdW-DF2": {"program": "VASP, shifted towards our DFT code", "charge": 2, "energy_eV": 0.13}, "agreement": {"on_the_sign": "they agree", "spread_eV": 0.21, "spread_as_percent_of_the_mean_size": 79}}, "explaining_quantities": {"about": "These are for the first supercell, and the charges that came out stable, except those whose energy is only an estimate. Each functional relaxes from the last one's structure, and stops once it's predicted to gain under 8 meV more (16 in r²SCAN, after its first step), so distances may be a few hundredths of an Å off its own minimum, or still the last one's. One k-point can split bonds that should be equal, by as much as 6% for a soft centre in a narrow gap, and so a splitting of that size doesn't show a real distortion. A guest's move off its site may be false too. Orbitals are Kohn–Sham ones at the supercell's one k-point, which misses the band edges, and count from that functional's own valence-band top with no correction for the cell's charge, so they aren't transition levels. The nearest atoms needn't all be bonded.", "host_band_edges_on_r²SCAN+rVV10's_structure_with_the_mean_potentials_aligned": {"r²SCAN+rVV10": {"valence_band_top_eV": 0.0, "conduction_band_bottom_eV": 1.48}, "HSE06": {"valence_band_top_eV": -0.25, "conduction_band_bottom_eV": 1.75}}, "host_static_permittivity_in_r²SCAN_principal_values": [7.4, 12.0, 14.9], "r²SCAN+rVV10": {"moments_and_shares": "within VASP's atomic spheres", "by_charge": {"+2": {"nearest_atoms_Å": {"Se": [2.57, 2.57, 2.59, 2.59, 2.83, 2.84]}, "largest_move_of_a_host_atom_Å": 0.22, "the_cell's_moment_μB": 0, "highest_filled_orbital": {"eV": -0.2, "percent_on_the_guest": 1}, "lowest_empty_orbital": {"eV": 1.51, "percent_on_the_guest": 1}}, "-1": {"nearest_atoms_Å": {"Se": [2.32, 2.36, 2.39], "As": [3.42]}, "largest_move_of_a_host_atom_Å": 3.22, "the_cell's_moment_μB": 1, "moment_on_the_guest_μB": 0.01, "highest_filled_orbital": {"eV": 0.34, "percent_on_the_guest": 2}, "lowest_empty_orbital": {"eV": 0.84, "percent_on_the_guest": 2}}, "-2": {"no_atom_moved_in_this_functional": true, "nearest_atoms_Å": {"Se": [2.34, 2.36, 2.37], "As": [3.42]}, "largest_move_of_a_host_atom_Å": 3.23, "the_cell's_moment_μB": 0, "highest_filled_orbital": {"eV": 0.42, "percent_on_the_guest": 2}, "lowest_empty_orbital": {"eV": 1.59, "percent_on_the_guest": 1}}}}, "HSE06": {"moments_and_shares": "Hirshfeld's and Voronoi's, in our DFT code", "by_charge": {"+2": {"nearest_atoms_Å": {"Se": [2.58, 2.58, 2.61, 2.61, 2.84, 2.84]}, "largest_move_of_a_host_atom_Å": 0.21, "the_cell's_moment_μB": 0, "highest_filled_orbital": {"eV": -0.23, "percent_on_the_guest": 1}, "lowest_empty_orbital": {"eV": 2.05, "percent_on_the_guest": 2}}, "-1": {"nearest_atoms_Å": {"Se": [2.33, 2.37, 2.39], "As": [3.44]}, "largest_move_of_a_host_atom_Å": 3.22, "the_cell's_moment_μB": 1, "moment_on_the_guest_μB": 0.02, "highest_filled_orbital": {"eV": 0.42, "percent_on_the_guest": 2}, "lowest_empty_orbital": {"eV": 1.34, "percent_on_the_guest": 2}}, "-2": {"nearest_atoms_Å": {"Se": [2.35, 2.37, 2.38], "As": [3.45]}, "largest_move_of_a_host_atom_Å": 3.25, "the_cell's_moment_μB": 0, "highest_filled_orbital": {"eV": 0.56, "percent_on_the_guest": 2}, "lowest_empty_orbital": {"eV": 2.17, "percent_on_the_guest": 0}}}}, "DD-RSH-CAM": {"moments_and_shares": "Hirshfeld's and Voronoi's, in our DFT code", "by_charge": {"+2": {"nearest_atoms_Å": {"Se": [2.6, 2.6, 2.63, 2.63, 2.84, 2.85]}, "largest_move_of_a_host_atom_Å": 0.21, "the_cell's_moment_μB": 0, "highest_filled_orbital": {"eV": -0.24, "percent_on_the_guest": 1}, "lowest_empty_orbital": {"eV": 2.19, "percent_on_the_guest": 2}}, "-1": {"nearest_atoms_Å": {"Se": [2.36, 2.4, 2.42], "As": [3.45]}, "largest_move_of_a_host_atom_Å": 3.24, "the_cell's_moment_μB": 1, "moment_on_the_guest_μB": 0.02, "highest_filled_orbital": {"eV": 0.42, "percent_on_the_guest": 2}, "lowest_empty_orbital": {"eV": 1.48, "percent_on_the_guest": 2}}, "-2": {"nearest_atoms_Å": {"Se": [2.37, 2.4, 2.4], "As": [3.45]}, "largest_move_of_a_host_atom_Å": 3.26, "the_cell's_moment_μB": 0, "highest_filled_orbital": {"eV": 0.55, "percent_on_the_guest": 2}, "lowest_empty_orbital": {"eV": 2.3, "percent_on_the_guest": 0}}}}}, "structure": {"host": {"relaxed_in": "r²SCAN+rVV10", "relaxed_by": "our DFT code", "cell": {"a": 4.322, "b": 9.996, "c": 12.807, "beta": 109.2}, "sites": [["As", "4e", 0.108, 0.1757, 0.4892], ["As", "4e", 0.3747, 0.1973, 0.7645], ["Se", "4e", 0.1281, 0.6193, 0.5974], ["Se", "4e", 0.3178, 0.0911, 0.3468], ["Se", "4e", 0.4401, 0.702, 0.3782]], "starting_structure": "a measured one from the Crystallography Open Database"}, "defect_in_r²SCAN+rVV10": {"supercell_vectors_Å": [[0.0, 9.996, 0.0], [0.104, 0.0, 12.094], [12.967, 0.0, 0.006]], "the_16_nearest_atoms_from_the_guest_by_charge_Å": {"+2": [["Se", -1.9, -1.16, 1.29], ["Se", 1.9, 1.15, -1.3], ["Se", -0.2, 2.15, 1.43], ["Se", 0.2, -2.15, -1.44], ["Se", -2.3, 1.21, -1.14], ["Se", 2.3, -1.22, 1.13], ["As", -0.3, -2.05, 2.98], ["As", 0.31, 2.05, -2.99], ["As", -1.7, 3.33, -0.19], ["As", 1.7, -3.34, 0.17], ["As", 2.63, 3.19, -0.15], ["As", -2.62, -3.2, 0.15], ["Se", 0.19, -4.14, 1.9], ["Se", -0.19, 4.14, -1.91], ["Se", 2.03, 0.9, 4.16], ["Se", 4.03, 1.99, 1.44]], "-1": [["Se", 1.24, 1.65, 1.06], ["Se", -1.43, 0.47, -1.81], ["Se", 0.04, -2.05, 1.22], ["As", 0.04, -0.59, -3.37], ["As", -2.14, 0.22, 2.67], ["Se", 2.99, 0.39, -1.65], ["As", -2.23, -2.06, 1.73], ["As", 2.55, 0.6, 2.71], ["Se", 0.6, 3.44, -1.49], ["Se", 3.15, -1.54, 1.72], ["Se", -3.57, 1.25, 1.01], ["As", -4.21, -0.77, -0.09], ["Se", 1.0, -0.51, 4.28], ["Se", -1.58, -3.6, -2.06], ["As", 1.09, -4.41, -0.45], ["As", 4.51, -0.73, -0.07]], "-2": [["Se", 1.22, 1.69, 1.04], ["Se", -1.44, 0.52, -1.8], ["Se", 0.08, -1.99, 1.28], ["As", 0.02, -0.52, -3.38], ["Se", 3.0, 0.48, -1.65], ["As", -2.16, 0.09, 2.71], ["As", -2.28, -2.09, 1.59], ["As", 2.54, 0.66, 2.7], ["Se", 0.62, 3.5, -1.49], ["Se", -3.53, 1.22, 1.03], ["Se", 3.17, -1.46, 1.69], ["As", -4.19, -0.77, -0.12], ["Se", -1.57, -3.52, -2.09], ["Se", 1.02, -0.46, 4.29], ["As", 1.05, -4.34, -0.43], ["As", 4.55, -0.64, -0.1]]}}}, "notes": {"on all the methods": ["Charges from +2 to −2 were calculated, in a supercell of 60 atoms whose images lie 10.0 Å apart. There, at one mean-value k-point, away from Γ, VASP relaxed 80 defect structures with PBEsol, and then, with r²SCAN+rVV10, the best at each charge that the defect held. A relaxation stops, often at its first step in the second functional, once it is predicted to gain under 4 meV more in the first or 8 meV in the second (16 after its first step), and that gain is counted. One that runs out of steps may have up to 50 meV left. The size correction (after Kumagai and Oba) uses a static permittivity of 7.4 to 14.9 by axis. Of the structures in PBEsol, 36 began from random places, at charges of +2, +1 and 0, and one of these came to no usable end. Where PBEsol left other forms near the best there, the lowest few were relaxed in r²SCAN+rVV10 too. Last, three in PBEsol began from the best structure of a nearby charge. That stage, with its finds carried to nearby charges, lowered the first supercell's own state by 0.24 eV at +1. Since the first supercell's size can decide between close structures, three more of them, at a charge of 0, were relaxed in r²SCAN+rVV10 in a larger one too. No clearly lower state came of that. After all that, two more structures were supplied, since other runs of ours suggested a lower state or a further stable charge. At −1 and −2 there were two that we had reached by relaxations, at this charge or others, from a starting structure with the guest in a host atom's place and that atom beside it. Each was relaxed in r²SCAN+rVV10 in the first supercell and, if it was sound there, in the larger one, which decides. At −1 and −2 it gave the only state that the defect holds by itself in r²SCAN+rVV10. This study's search in PBEsol hadn't reached −1 and −2. Each form that we had reached so was also tried in PBEsol at any nearby charge where it seemed promising, and only the best were supplied.", "But for what was supplied, only its likeliest places and some random ones were calculated, so a lower one may have been missed.", "A guest that takes a host atom's site, and leaves that atom between the others, can count as this defect too, but the search often misses such forms. The values aren't compared with those of the two as separate defects, which may cost less.", "At a charge of −1 and −2 it has pushed one As so far that it may have taken that atom's site, and left that atom as the interstitial. The two may then cost less apart.", "Only the nearest neighbours are listed, so longer bonds may be left out.", "Every value leaves out spin–orbit coupling, which in r²SCAN+rVV10 hardly changes the host's gap.", "The host was relaxed with its symmetry kept. On a coarser k-mesh that both codes took, VASP's gap with the supercell's PAW files differs from our DFT code's in HSE06 by −0.006 eV (−0.3%), and in DD-RSH-CAM by +0.011 eV (+0.5%).", "DD-RSH-CAM's share of exact exchange comes from the electronic permittivity in r²SCAN, and wasn't made self-consistent. Fitted to the screening in the random-phase approximation on r²SCAN's bands, its inverse range is 1.20 Å⁻¹.", "The search can still miss a lower structure. In 91 settled defects of a random sample, twelve further random starting structures at each charge that they held lowered the least energy at some Fermi level by over 0.1 eV in 11, in r²SCAN's first supercell. The median of those falls was 0.4 eV (17% of the gap), and the largest 1.9 eV. Counting unstable charges too, 27 of 424 states fell by over 0.1 eV. This record's values include no such further random structures.", "At a charge of +1, the stage with random starts replaced the search's earlier state, for a gain of under 0.5 eV. That earlier state didn't go on to any larger supercell or hybrid, where it could be the lower. ", "To scale any error here, 0.1 eV is 5% of this crystal's gap in HSE06. The tests and other runs of ours that the methods' notes cite mostly used earlier builds of the programs."], "on r²SCAN+rVV10": ["Aligned by the mean electrostatic potential, HSE06's valence-band top lies 0.25 eV below r²SCAN+rVV10's, and its conduction-band bottom 0.26 eV above r²SCAN+rVV10's, whose gap is 1.48 eV with the supercell's settings. Unless it is said below, a deep level stays put while those edges move, so its depth changes by that edge's shift.", "With r²SCAN+rVV10, VASP also relaxed the states that are stable or nearly so in a larger supercell, of 120 atoms whose images lie 15.7 Å apart, and corrected them likewise. That changed their energies by +0.04 eV at +2, −0.02 eV at +1, +0.08 eV at +1 with the electron trapped, +0.01 eV at 0, −0.07 eV at −1 and −0.01 eV at −2. In that cell they and the perfect crystal were last relaxed with four k-points in place of one, which by itself changed their energies by up to 0.01 eV, except that a state with a trapped or a widely spread carrier kept one, and takes that change from a state without it. The results include those changes, while the structures and the relaxation that follows a capture are the first cell's. Any other charge takes the change of the nearest one that was repeated without a trapped carrier. Counting from the valence-band top, the first cell alone gave (+2/0) at 1.20 eV; (0/−2) at 1.20 eV.", "The level (+2/−1) takes more than one electron at once, but there the charge +1 lies 0.06 eV higher and 0 lies 0.02 eV higher, so near that a negative U isn't shown.", "At a charge of +2, it has 6 Se at 2.57 to 2.84 Å. At a charge of −1, with one unpaired electron and 54% of the atoms' spin on one As and one Se, it has 3 Se at 2.32 to 2.39 Å, and one As atom has moved 3.2 Å away from it. At a charge of −2, it has 3 Se at 2.34 to 2.37 Å, and one As atom has moved 3.2 Å away from it.", "At a charge of 0 it or the atoms near it can rearrange, but the best such structure that was found misses being stable by 0.02 eV where it comes nearest: it has 1 As at 2.41 Å and 3 Se at 2.52 to 2.61 Å, and one Se atom has moved 0.8 Å away from it.", "From its element at 0 K, whatever else that would form, it costs 1.43 eV less.", "At a charge of −1 the defect can capture a hole from the valence-band top, which frees 1.15 eV. The atoms then rearrange, by 44.8 amu^½ Å in mass-weighted distance, and give 0.57 eV to phonons, so the emission peaks at 0.58 eV. Of that relaxation, 0.03 eV is the correction for the cell's size, mostly for the ions' polarisation beyond it. The motion and its forces are only those within the cell. An atom moves by 1.5 Å or more, even to the nearest copy of the final structure. Any error in HSE06's gap passes into these energies. So this capture's relaxation may include a step from one well to another, which one pair of parabolas doesn't describe, and no phonon energy, Huang–Rhys factor, barrier or width is given. The two charges' structures weren't found in matching places and orientations, and copies that are alike in the crystal can differ in energy in this supercell at its one k-point. So the final state was relaxed again from its copy nearest the initial structure, and ended 0.12 eV higher. The relaxation above is to the state as first found, and is unsure by at least that difference, which is 20% of it. This capture is at the level (0/−1), 1.15 eV above the valence-band top and 0.85 eV below the conduction-band bottom. That isn't among the levels above, since the state at a charge of 0 misses being stable by 0.02 eV where it comes nearest. In that state, it has 1 As at 2.41 Å and 3 Se at 2.52 to 2.61 Å, and one Se atom has moved 0.8 Å away from it. In our tests of an earlier version of this method in GaN, emission peaks were 0.15 to 0.9 eV too low, or 4 to 26% of its gap.", "At a charge of +2 and 0 at least one starting structure didn't settle, or moved atoms too far out for this cell, and is left out. The study stops at a charge of −2, though the defect may have room for more electrons. So a level may be missing, and the formation energy too high where the Fermi level is high.", "With the Fermi level less than 0.12 eV above the valence-band top its energy is below zero, so it would form until it had pushed the Fermi level back.", "The chemical potentials rest on energies at 0 K in r²SCAN+rVV10, by our DFT code, of the elements, the host and any competing phases, each relaxed within its symmetry and searched for lower magnetic states in small cells. Those phases were picked from lists of known and predicted crystals by earlier calculations and learned potentials' estimates, so one may have been missed. Unmeasured cells that seem to be only the host with a little of the guest weren't counted."], "on HSE06": ["Our DFT code then relaxed the perfect cell and six of the defect's structures in HSE06, on the same lattice but without dispersion forces. The perfect cell's atoms moved by up to 0.03 Å, which gained 0.11 eV, and the defect's structures were given the same moves beforehand. The valence-band top and the gap of 2.04 eV are HSE06's by our DFT code for the crystal's own cell, whose atoms were relaxed likewise, but on a k-mesh and with its symmetry kept. That widened the gap by 0.04 eV.", "At each structure's end our DFT code searched for a lower electronic state, with the net spin free. The atoms were held in that search, so it can miss a state that is lower only once they have moved. For the states that count it found none more than 0.03 eV lower.", "Last, this hybrid relaxed the defect straight from each supplied structure. At −1 and −2 that gave the state that counts, whose gain on relaxing is from there.", "With r²SCAN+rVV10, VASP also relaxed the states that are stable or nearly so in a larger supercell, of 120 atoms whose images lie 15.7 Å apart, and corrected them likewise. That changed their energies by +0.04 eV at +2, −0.02 eV at +1, +0.01 eV at 0, −0.07 eV at −1 and −0.01 eV at −2. In that cell they and the perfect crystal were last relaxed with four k-points in place of one, which by itself changed their energies by up to 0.01 eV, except that a state with a trapped or a widely spread carrier kept one, and takes that change from a state without it. HSE06 wasn't run in that cell, and its energies at those charges are given the same changes. Any other charge takes the change of the nearest one that was repeated without a trapped carrier. Where its own electron is spread and not trapped, that state takes the change of the one without it.", "As the Fermi level rises through the gap, the defect's charge goes from +2 to −1, then −2. (+2/−1) lies 1.24 eV above the valence-band top and 0.79 eV below the conduction-band bottom. It takes more than one electron at once (negative U), and there the charge +1 lies 0.12 eV higher and 0 lies 0.02 eV higher. (−1/−2) lies 1.31 eV above the valence-band top and 0.73 eV below the conduction-band bottom.", "Counting from the valence-band top, the study from r²SCAN+rVV10's energies, in HSE06's gap of 2.00 eV on r²SCAN's structure, has (+2/−1) at 1.17 eV; (−1/−2) at 1.23 eV.", "At a charge of +2, it has 6 Se at 2.58 to 2.84 Å. At a charge of −1, with one unpaired electron and 41% of the atoms' spin on one As, it has 3 Se at 2.33 to 2.39 Å, and one As atom has moved 3.2 Å away from it. At a charge of −2, it has 3 Se at 2.35 to 2.38 Å, and one As atom has moved 3.2 Å away from it.", "At a charge of 0 it can rearrange, but the best such structure that was found misses being stable by 0.02 eV where it comes nearest: it has 1 As at 2.45 Å and 3 Se at 2.51 to 2.63 Å, and one Se atom has moved 0.8 Å away from it.", "The defect's own relaxation in HSE06 gained 0.01 eV at +2, 0.02 eV at +1, 0.04 eV at 0, 0.03 eV at −1 and 0.03 eV at −2.", "The following capture's numbers are only for information, and aren't settled, since one of its two states isn't counted as stable. At a charge of −1 the defect can capture a hole from the valence-band top, which frees 1.22 eV. The atoms then rearrange, by 44.8 amu^½ Å in mass-weighted distance, and give 0.68 eV to phonons, so the emission peaks at 0.54 eV. Of that relaxation, 0.03 eV is the correction for the cell's size, mostly for the ions' polarisation beyond it. The motion and its forces are only those within the cell. An atom moves by 1.5 Å or more, even to the nearest copy of the final structure. Any error in HSE06's gap passes into these energies. So this capture's relaxation may include a step from one well to another, which one pair of parabolas doesn't describe, and no phonon energy, Huang–Rhys factor, barrier or width is given. The two charges' structures weren't found in matching places and orientations, and copies that are alike in the crystal can differ in energy in this supercell at its one k-point. So the final state was relaxed again from its copy nearest the initial structure, and ended 0.14 eV higher. The relaxation above is to the state as first found, and is unsure by at least that difference, which is 21% of it. This capture is at the level (0/−1), 1.22 eV above the valence-band top and 0.81 eV below the conduction-band bottom. That isn't among the levels above, since the state at a charge of 0 misses being stable by 0.02 eV where it comes nearest. In that state, it has 1 As at 2.45 Å and 3 Se at 2.51 to 2.63 Å, and one Se atom has moved 0.8 Å away from it.", "At a charge of +2 and 0 at least one starting structure didn't settle, or moved atoms too far out for this cell, and is left out. The study stops at a charge of −2, though the defect may have room for more electrons. So a level may be missing where the Fermi level is high."], "on DD-RSH-CAM": ["Our DFT code then relaxed the perfect cell and six of the defect's structures in DD-RSH-CAM, on the same lattice but without dispersion forces. The perfect cell's atoms moved by up to 0.03 Å, which gained 0.12 eV, and the defect's structures were given the same moves beforehand. The valence-band top and the gap of 2.16 eV are DD-RSH-CAM's by our DFT code for the crystal's own cell, whose atoms were relaxed likewise, but on a k-mesh and with its symmetry kept. That widened the gap by 0.04 eV. DD-RSH-CAM's share of exact exchange falls from 100% at short range to 11% at long range, which is the inverse of the crystal's electronic permittivity, and is half way between at 0.4 Å.", "At each structure's end our DFT code searched for a lower electronic state, with the net spin free. The atoms were held in that search, so it can miss a state that is lower only once they have moved. For the states that count it found none more than 0.03 eV lower.", "Last, this hybrid relaxed the defect straight from each supplied structure. At −1 and −2 that gave the state that counts, whose gain on relaxing is from there.", "With r²SCAN+rVV10, VASP also relaxed the states that are stable or nearly so in a larger supercell, of 120 atoms whose images lie 15.7 Å apart, and corrected them likewise. That changed their energies by +0.04 eV at +2, −0.02 eV at +1, +0.01 eV at 0, −0.07 eV at −1 and −0.01 eV at −2. In that cell they and the perfect crystal were last relaxed with four k-points in place of one, which by itself changed their energies by up to 0.01 eV, except that a state with a trapped or a widely spread carrier kept one, and takes that change from a state without it. DD-RSH-CAM wasn't run in that cell, and its energies at those charges are given the same changes. Any other charge takes the change of the nearest one that was repeated without a trapped carrier. Where its own electron is spread and not trapped, that state takes the change of the one without it.", "As the Fermi level rises through the gap, the defect's charge goes from +2 to −1, then −2. (+2/−1) lies 1.35 eV above the valence-band top and 0.80 eV below the conduction-band bottom. It takes more than one electron at once (negative U), and there the charge +1 lies 0.10 eV higher and 0 lies 0.02 eV higher. (−1/−2) lies 1.37 eV above the valence-band top and 0.79 eV below the conduction-band bottom.", "Counting from the valence-band top, the study from r²SCAN+rVV10's energies, in HSE06's gap of 2.0 eV, has (+2/−1) at 1.17 eV; (−1/−2) at 1.23 eV. That puts (+2/−1) 0.82 eV and (−1/−2) 0.77 eV below HSE06's conduction-band bottom.", "At a charge of +2, it has 6 Se at 2.60 to 2.85 Å. At a charge of −1, with one unpaired electron and 40% of the atoms' spin on one As, it has 3 Se at 2.36 to 2.42 Å, and one As atom has moved 3.2 Å away from it. At a charge of −2, it has 3 Se at 2.37 to 2.40 Å, and one As atom has moved 3.3 Å away from it.", "At a charge of 0 it can rearrange, but the best such structure that was found misses being stable by 0.02 eV where it comes nearest: it has 1 As at 2.48 Å and 3 Se at 2.53 to 2.64 Å, and one Se atom has moved 0.8 Å away from it.", "The defect's own relaxation in DD-RSH-CAM gained 0.02 eV at +2, 0.01 eV at +1, 0.05 eV at 0, 0.05 eV at −1 and 0.05 eV at −2.", "The following capture's numbers are only for information, and aren't settled, since one of its two states isn't counted as stable. At a charge of −1 the defect can capture a hole from the valence-band top, which frees 1.33 eV. The atoms then rearrange, by 45.1 amu^½ Å in mass-weighted distance, and give 0.70 eV to phonons, so the emission peaks at 0.63 eV. Of that relaxation, 0.03 eV is the correction for the cell's size, mostly for the ions' polarisation beyond it. The motion and its forces are only those within the cell. An atom moves by 1.5 Å or more, even to the nearest copy of the final structure. Any error in DD-RSH-CAM's gap passes into these energies. So this capture's relaxation may include a step from one well to another, which one pair of parabolas doesn't describe, and no phonon energy, Huang–Rhys factor, barrier or width is given. The two charges' structures weren't found in matching places and orientations, and copies that are alike in the crystal can differ in energy in this supercell at its one k-point. So the final state was relaxed again from its copy nearest the initial structure, and ended 0.16 eV higher. The relaxation above is to the state as first found, and is unsure by at least that difference, which is 22% of it. This capture is at the level (0/−1), 1.33 eV above the valence-band top and 0.83 eV below the conduction-band bottom. That isn't among the levels above, since the state at a charge of 0 misses being stable by 0.02 eV where it comes nearest. In that state, it has 1 As at 2.48 Å and 3 Se at 2.53 to 2.64 Å, and one Se atom has moved 0.8 Å away from it.", "At a charge of +2 and 0 at least one starting structure didn't settle, or moved atoms too far out for this cell, and is left out. The study stops at a charge of −2, though the defect may have room for more electrons. So a level may be missing where the Fermi level is high."]}, "run_times": ["HSE06 single point, with a search for lower states, in our DFT code (60 atoms): 377 s on 8 vCPUs (Intel Xeon).", "HSE06 relaxation, with a search for lower states, in our DFT code, 5 runs (60 to 61 atoms): 472 to 885 s each on 8 vCPUs (AMD EPYC, Intel Xeon).", "HSE06 band edges of the host in our DFT code (20 atoms): 18 s on 16 vCPUs (AMD EPYC).", "HSE06 relaxation of the host's own cell in our DFT code (20 atoms): 133 s on 8 vCPUs (Intel Xeon).", "HSE06 band edges of the host in our DFT code (20 atoms): 52 s on 8 vCPUs (AMD EPYC).", "DD-RSH-CAM single point, with a search for lower states, in our DFT code (60 atoms): 477 s on 8 vCPUs (Intel Xeon).", "DD-RSH-CAM relaxation, with a search for lower states, in our DFT code, 5 runs (60 to 61 atoms): 521 to 1,342 s each on 8 vCPUs (AMD EPYC, Intel Xeon).", "DD-RSH-CAM band edges of the host in our DFT code (20 atoms): 24 s on 16 vCPUs (AMD EPYC).", "DD-RSH-CAM relaxation of the host's own cell in our DFT code (20 atoms): 84 s on 8 vCPUs (AMD EPYC).", "DD-RSH-CAM band edges of the host in our DFT code (20 atoms): 127 s on 8 vCPUs (Intel Xeon).", "HSE06 relaxation, with a search for lower states, in our DFT code, 3 runs (61 atoms): 16 to 28 s each on one H100.", "HSE06 single point, with a search for lower states, in our DFT code (61 atoms): 12 s on one H100.", "DD-RSH-CAM relaxation, with a search for lower states, in our DFT code, 3 runs (61 atoms): 23 to 31 s each on one H100.", "DD-RSH-CAM single point, with a search for lower states, in our DFT code (61 atoms): 22 s on one H100.", "HSE06 single point of a reference in our DFT code (2 atoms): 15 s on 8 vCPUs (AMD EPYC).", "r²SCAN+rVV10 single point, with a search for lower states, in our DFT code, 4 runs (60 to 61 atoms): 62 to 283 s each on 8 vCPUs (AMD EPYC, AMD EPYC 9755).", "r²SCAN+rVV10 single point of a reference in our DFT code (2 atoms): 4 s on 8 vCPUs (AMD EPYC).", "G₀W₀ of the host in our DFT code (20 atoms): 68 s on 16 vCPUs (Intel Xeon).", "G₀W₀ of a doped supercell in our DFT code (61 atoms): 105 s on 16 vCPUs (Intel Xeon)."]}